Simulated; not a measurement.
{"formula": "BaLaCuSe2S", "space_group": "Cmcm", "property": "band gap", "method": {"name": "HSE06, without phonons or spin–orbit coupling, but for the values that name the coupling", "program": "dft", "known_error": "In our tests on 80 compounds of Cu or Ag, HSE06 missed the measured gap by 0.35 eV on average, and was usually too narrow."}, "notes": ["Coordinates of k are in the reciprocal axes of the conventional cell."], "values": {"band_gap_eV": 1.97, "gap_type": "indirect", "valence_top_at": "Γ", "conduction_bottom_at": "zone-boundary point k = (0, 1, 0)", "least_direct_gap_eV": 2.35, "least_direct_gap_at": "zone-boundary point k = (0, 1, 0)", "band_gap_with_spin_orbit_eV": 1.95}, "structure": {"cell": {"a": 4.225, "b": 13.765, "c": 10.831}, "sites": [["Ba", "4c", 0, 0.2652, 0.25], ["La", "4a", 0, 0, 0], ["Cu", "4c", 0, 0.5321, 0.25], ["Se", "8f", 0, 0.3573, 0.5712], ["S", "4c", 0, 0.9379, 0.25]], "relaxed_in": "r²SCAN+rVV10", "starting_structure": "a calculated one from the Open Quantum Materials Database"}, "ground_state": {"method": "r²SCAN+rVV10", "program": "dft", "energy_above_hull_meV_per_atom": 2, "band_gap_eV": 1.37, "magnetic_order": "none"}, "notes_on_the_results": {"notes": ["The gap with spin–orbit coupling is HSE06's, less the 0.02 eV that the coupling takes from the gap in r²SCAN on this structure."]}, "run_times": {"this_property": ["HSE06 single point with band energies (12 atoms, 81 k-points, bands at 6 k-points): 54 s on 16 vCPUs (AMD EPYC).", "r²SCAN single point, 2 runs (12 atoms): 15 s (48 k-points) and 35 s (144 k-points) on 4 vCPUs (AMD EPYC).", "r²SCAN single point with band energies, 2 runs (12 atoms, 48 k-points): 10 s (bands at 8 k-points) and 23 s (bands at 52 k-points) on 4 vCPUs (AMD EPYC).", "r²SCAN+SOC single point with band energies (12 atoms, 48 k-points, with a search for the band edges over many further k-points): 45 s on 16 vCPUs (AMD EPYC).", "Together these used 32 vCPU-minutes.", "Of these, the runs added for a study of the band edges with spin–orbit coupling (methods run: r²SCAN, r²SCAN+SOC) used 18 vCPU-minutes.", "A calculation may also rest on runs that weren't added for it."]}}